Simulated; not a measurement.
{"series": "Reduction of Mn(VII) with only water's ligands, at a net charge of q, to Mn(VI), with no proton", "what_changes": "the net charge q, by protons", "about": "These values are gathered from the members' own records, and the series may have further members that aren't given here. A pair of members is compared in the methods that have both. The methods disagree on it if two put it in opposite orders, each by more than any stated margin, and it's otherwise too close to tell if one is within that margin. Signs are counted likewise. A percentage is null where the mean size is within the margin. Agreement between methods doesn't show that they're right.", "quantities": [{"quantity": "standard potential against the hydrogen electrode, in V, with no outer waters", "methods_and_checks": ["Single points in def2-TZVPD and SMD water, with any CCSD(T) in a local approximation (DLPNO) and near its basis limit, on B3LYP-D4's structures and vibrations of the lowest forms that a learned potential proposed, at 25 °C. Each species' form was chosen by ωB97M-V, allowing for outer waters, and so needn't be its lowest without them, or in another method. Against 76 potentials that were measured, or follow from measured constants, ωB97M-V's values with no outer waters were 0.47 V off on average (83% of their mean size), with a mean error of +0.43. The other methods' average misses were: PBE0-D3(BJ) 0.36, r²SCAN-D4 0.27, LC-ωPBE-D3(BJ) 0.44, CCSD(T) 0.29 (on 12). Between like-charged cases that differ only in the ion or the ligand, the 104 changes were off by 29% of their measured mean size, and 99% of the 83 of 0.2 V or more had the right sign. Within one oxidation state, the 46 changes were off by 18% of their measured mean size, and 100% of the 35 of 0.2 V or more had the right sign. The check of ωB97M-V, whose marks were 0.3 V, 50% and 85%, was missed."], "members": [{"member": "q = 0", "note": "[MnO₃(OH)] + e⁻ ⇌ [MnO₃(OH)]⁻. Its record lists a doubt.", "ωB97M-V": 2.16, "PBE0-D3(BJ)": 1.89, "r²SCAN-D4": 1.34, "LC-ωPBE-D3(BJ)": 1.94}, {"member": "q = −1", "note": "[MnO₄]⁻ + e⁻ ⇌ [MnO₄]²⁻.", "ωB97M-V": 1.02, "PBE0-D3(BJ)": 0.7, "r²SCAN-D4": 0.11, "LC-ωPBE-D3(BJ)": 0.79}], "agreement": {"margin": 0.05, "all methods": {"on_each_member's_sign": {"agree": 2, "disagree": 0}, "on_each_pair's_order": {"agree": 1, "disagree": 0}}, "PBE0-D3(BJ) against ωB97M-V": {"on_each_member's_sign": {"agree": 2, "disagree": 0}, "on_each_pair's_order": {"agree": 1, "disagree": 0}, "mean_difference": -0.295, "mean_absolute_difference_as_percent_of_the_mean_size": 18.6, "mean_absolute_difference_in_changes_between_members_as_percent_of_their_mean_size": 4.4}, "r²SCAN-D4 against ωB97M-V": {"on_each_member's_sign": {"agree": 2, "disagree": 0}, "on_each_pair's_order": {"agree": 1, "disagree": 0}, "mean_difference": -0.865, "mean_absolute_difference_as_percent_of_the_mean_size": 54.4, "mean_absolute_difference_in_changes_between_members_as_percent_of_their_mean_size": 7.9}, "LC-ωPBE-D3(BJ) against ωB97M-V": {"on_each_member's_sign": {"agree": 2, "disagree": 0}, "on_each_pair's_order": {"agree": 1, "disagree": 0}, "mean_difference": -0.225, "mean_absolute_difference_as_percent_of_the_mean_size": 14.2, "mean_absolute_difference_in_changes_between_members_as_percent_of_their_mean_size": 0.9}}}]}